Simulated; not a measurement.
{"formula": "C12H12N4O8P2Zn2", "space_group": "P2_1/c", "property": "electric field gradients and quadrupole couplings", "method": {"name": "r²SCAN+rVV10", "program": "dft", "known_error": "In our tests on 74 crystals, 83 quadrupole couplings of various elements lay typically 10% from the measured ones, and within 25% four times in five, though small ones can be far off."}, "notes": ["The gradients are for atoms at rest. Vzz is the tensor's principal value of largest size. A coupling is the size of eQVzz/h, for the isotope's tabulated quadrupole moment Q (Stone, IAEA, INDC(NDS)-0833, 2021). A site's number counts its element's sites in the structure's order.", "Our tests had no ²H, and no ¹⁴N in a molecule. Where water or a CH₃, NH₃ or NH₄ group turns, a measured coupling is an average, and can be far smaller.", "The remaining notes are on the crystal's structure and ground state.", "The gap in r²SCAN+rVV10 is typically 20 to 30% too narrow, by our tests."], "structure": {"cell": {"a": 5.233, "b": 19.994, "c": 8.338, "beta": 117.82}, "sites": [["Zn", "4e", 0.1506, 0.1899, 0.3774], ["C", "4e", 0.0019, 0.0692, 0.9744], ["C", "4e", 0.055, 0.107, 0.6474], ["C", "4e", 0.0807, 0.5438, 0.4021], ["C", "4e", 0.0809, 0.025, 0.8763], ["C", "4e", 0.3338, 0.0189, 0.6873], ["C", "4e", 0.3363, 0.0592, 0.5566], ["P", "4e", 0.482, 0.7206, 0.2966], ["O", "4e", 0.2287, 0.6991, 0.331], ["O", "4e", 0.2473, 0.2305, 0.0239], ["O", "4e", 0.401, 0.7087, 0.6975], ["O", "4e", 0.4688, 0.1704, 0.3246], ["N", "4e", 0.156, 0.05, 0.7451], ["N", "4e", 0.1601, 0.1133, 0.5319], ["H", "4e", 0.0095, 0.1228, 0.9578], ["H", "4e", 0.0921, 0.6411, 0.8373], ["H", "4e", 0.1416, 0.5782, 0.3256], ["H", "4e", 0.3237, 0.7095, 0.5645], ["H", "4e", 0.4446, 0.5271, 0.2471], ["H", "4e", 0.4552, 0.055, 0.4811]], "relaxed_in": "r²SCAN+rVV10", "starting_structure": "a measured one from the Crystallography Open Database"}, "values": {"sites": {"Zn": {"Vzz_1e21_V_per_m2": 1.27, "asymmetry": 0.71, "isotope": "67Zn", "quadrupole_coupling_size_MHz": 3.74, "highest_NQR_line_MHz": 1.04}, "C1": {"Vzz_1e21_V_per_m2": 2.93, "asymmetry": 0.28}, "C2": {"Vzz_1e21_V_per_m2": -2.21, "asymmetry": 0.21}, "C3": {"Vzz_1e21_V_per_m2": 2.68, "asymmetry": 0.23}, "C4": {"Vzz_1e21_V_per_m2": -3.03, "asymmetry": 0.36}, "C5": {"Vzz_1e21_V_per_m2": -2.43, "asymmetry": 0.73}, "C6": {"Vzz_1e21_V_per_m2": -2.05, "asymmetry": 0.01}, "P": {"Vzz_1e21_V_per_m2": 3.11, "asymmetry": 0.29}, "O1": {"Vzz_1e21_V_per_m2": 8.45, "asymmetry": 0.72, "isotope": "17O", "quadrupole_coupling_size_MHz": 5.23, "highest_NQR_line_MHz": 1.45}, "O2": {"Vzz_1e21_V_per_m2": 9.05, "asymmetry": 0.44, "isotope": "17O", "quadrupole_coupling_size_MHz": 5.6, "highest_NQR_line_MHz": 1.62}, "O3": {"Vzz_1e21_V_per_m2": 12.8, "asymmetry": 0.79, "isotope": "17O", "quadrupole_coupling_size_MHz": 7.9, "highest_NQR_line_MHz": 2.16}, "O4": {"Vzz_1e21_V_per_m2": 8.38, "asymmetry": 0.52, "isotope": "17O", "quadrupole_coupling_size_MHz": 5.19, "highest_NQR_line_MHz": 1.48}, "N1": {"Vzz_1e21_V_per_m2": -4.71, "asymmetry": 0.14, "Vzz_axis": "at 89° to its shortest bond (to C)", "isotope": "14N", "quadrupole_coupling_size_MHz": 2.33, "highest_NQR_line_MHz": 1.83}, "N2": {"Vzz_1e21_V_per_m2": -4.68, "asymmetry": 0.58, "Vzz_axis": "at 53° to its shortest bond (to C)", "isotope": "14N", "quadrupole_coupling_size_MHz": 2.31, "highest_NQR_line_MHz": 2.07}, "H1": {"Vzz_1e21_V_per_m2": 2.71, "asymmetry": 0.09, "isotope": "2H", "quadrupole_coupling_size_MHz": 0.187, "highest_NQR_line_MHz": 0.145}, "H2": {"Vzz_1e21_V_per_m2": 2.81, "asymmetry": 0.11, "isotope": "2H", "quadrupole_coupling_size_MHz": 0.194, "highest_NQR_line_MHz": 0.151}, "H3": {"Vzz_1e21_V_per_m2": 2.82, "asymmetry": 0.07, "isotope": "2H", "quadrupole_coupling_size_MHz": 0.195, "highest_NQR_line_MHz": 0.149}, "H4": {"Vzz_1e21_V_per_m2": 3.22, "asymmetry": 0.11, "isotope": "2H", "quadrupole_coupling_size_MHz": 0.222, "highest_NQR_line_MHz": 0.173}, "H5": {"Vzz_1e21_V_per_m2": 2.9, "asymmetry": 0.12, "isotope": "2H", "quadrupole_coupling_size_MHz": 0.2, "highest_NQR_line_MHz": 0.156}, "H6": {"Vzz_1e21_V_per_m2": 3.0, "asymmetry": 0.09, "isotope": "2H", "quadrupole_coupling_size_MHz": 0.207, "highest_NQR_line_MHz": 0.16}}}, "ground_state": {"method": "r²SCAN+rVV10", "program": "dft", "energy_above_hull_meV_per_atom": 175, "magnetic_order": "none"}, "notes_on_the_results": {"notes": ["By Löwdin's projections, N1's p orbital along the axis of Vzz holds 1.45 electrons, and the two across it 1.20 each on average; N2's p orbital along the axis of Vzz holds 1.55 electrons, and the two across it 1.24 each on average. These counts move charge from anions to cations, so they compare only between sites with like neighbours, and to about 0.03 electron. In our tests such counts followed large changes of a gradient, but not always those of about 10%."]}, "run_times": {"this_property": ["r²SCAN+rVV10 single point with electric field gradients (80 atoms, 48 k-points): 38 s on 16 vCPUs (AMD EPYC).", "r²SCAN+rVV10 single point (80 atoms, 48 k-points): 63 s on 16 vCPUs (AMD EPYC).", "Together these used 27 vCPU-minutes."]}}